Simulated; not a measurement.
{"material": "amorphous In₈₅W₁₅ oxide", "family": "amorphous oxide semiconductors", "design": {"base": "In", "second": "W", "second_percent": 15, "third": null, "third_percent": 0, "fourth": null, "fourth_percent": 0}, "nominal_atomic_percent": {"In": 31.19, "O": 63.3, "W": 5.5}, "method": "One cell of this glass, which learned potentials quenched from the melt and DFT then relaxed. One cell's values scatter about the glass's. Springs kept the hot anions from pairing. So fast a quench leaves more disorder than a real glass has, and the composition may really crystallise or unmix. VASP then calculated the cells in r²SCAN+rVV10 at one k-point, without spin. A cell counts as relaxed if no force is over 0.15 eV/Å. A learned potential proposes how the ions follow a strain or a field, and directions in which it slides are pinned. That can leave one cell's modulus a fifth too high. The moduli are Voigt's averages, an upper bound. Neighbours are counted within 1.32 times the cation's usual distance to its three nearest anions, and their means are over the cations. The mean bond length averages each kind of bond's median. The formation energy is from the elements' crystals and molecules, whose runs had their own cutoff and k-meshes, with no correction. The electrons' responses are plain r²SCAN's. ε∞ is from our DFT code, by perturbation theory on a 3×3×3 mesh, with the cells as VASP had relaxed them. The ions' part of κ is VASP's, with Born charges from a finite field at one k-point. The spectrum is VASP's, of independent electrons on a 3×3×3 mesh, with the empty bands raised by HSE06's shift. Tauc's line is fitted where α is 30,000 to 200,000 per cm, and no gap is given where it ends well below the cells' lowest transitions. The index is at 633 nm, from our DFT code's ε∞, with that spectrum's dispersion.", "check_against_measurements": {"summary": "Against measurements on dense films and bulk glasses of oxides and oxynitrides, this method's mean error, and its root-mean-square error in a change, were: density 1% low and 5% (45 cases); Young's modulus 18% low and 21% (29 cases); index 1% high and 3% (34 cases); dielectric constant κ 3% low and 37% (76 cases); Tauc gap 13% low and 23% (31 cases, and 1 with no value). Over amorphous materials of all sorts, they were 1% high and 2% for 50 bond lengths, and 1% high and 13% for 53 coordination numbers. No formation energy or thermal conductivity was compared. Those cases had ε∞ from VASP's finite field at one k-point, so the index and κ with our DFT code's ε∞ haven't been compared with measurements.", "properties": {"density": {"bar": "met", "least_change_taken_as_resolved": "12%"}, "Young's modulus": {"bar": "missed, with an error in a change of 21% (23% among films), against a bar of 11% and 64% for predicting no change", "least_change_taken_as_resolved": "26%"}, "refractive index": {"bar": "missed, with an error in a change of 4.1% among films, against a bar of 3.5% and 19% for predicting no change", "least_change_taken_as_resolved": "7%"}, "dielectric constant κ": {"bar": "missed, with an error in a change of 37% (45% among films), against a bar of 15% and 90% for predicting no change", "least_change_taken_as_resolved": "57%"}, "mean bond length": {"bar": "missed, with an error in a change of 2.7% among films, against a bar of 2% and 22% for predicting no change", "least_change_taken_as_resolved": "4%"}, "mean coordination number": {"bar": "missed, with an error in a change of 13% (15% among films), against a bar of 10% and 69% for predicting no change", "least_change_taken_as_resolved": "17%"}}}, "atoms_in_the_cell": {"In": 32, "O": 63, "W": 5}, "density_g_per_cm3": 7.013, "youngs_modulus_gpa": 95.261, "mean_coordination": 5.703, "mean_bond_length_angstrom": 2.125, "formation_energy_ev_per_atom": -1.898, "static_dielectric_constant": 18.605, "refractive_index": 2.159, "tauc_gap_ev": 3.01, "bulk_modulus_gpa": 92.311, "shear_modulus_gpa": 35.866, "electronic_dielectric_constant": 4.425, "hse06_gap_between_levels_at_gamma_ev": 2.781, "failures": [], "structure_from_the_learned_potential": {"cubic_cell_side_angstrom": 11.044, "positions_angstrom": {"In": [[1.785, 6.182, 3.069], [7.393, 10.544, 1.249], [9.0, 4.716, 8.179], [4.219, 10.176, 6.896], [10.556, 3.968, 2.43], [1.789, 9.576, 3.675], [7.582, 5.283, 1.747], [1.498, 1.319, 0.45], [5.185, 2.319, 1.061], [6.146, 4.476, 9.856], [2.81, 4.5, 0.497], [7.456, 2.541, 3.701], [6.78, 7.984, 4.506], [10.291, 0.472, 2.538], [4.906, 7.613, 1.323], [9.721, 9.026, 5.636], [1.455, 4.627, 8.773], [2.992, 4.08, 6.088], [10.312, 6.031, 10.904], [9.584, 5.702, 5.013], [1.604, 9.056, 0.338], [4.981, 5.249, 3.522], [3.685, 7.303, 8.885], [7.046, 7.391, 9.957], [3.26, 2.001, 8.994], [10.032, 8.192, 2.395], [0.912, 10.408, 7.871], [9.822, 9.784, 10.251], [7.68, 10.124, 7.819], [6.246, 5.403, 6.801], [4.803, 10.306, 10.366], [2.518, 2.19, 3.476]], "O": [[3.977, 9.265, 2.383], [6.781, 3.162, 5.528], [9.335, 9.848, 1.35], [10.373, 1.443, 0.45], [0.575, 2.165, 2.582], [6.249, 8.886, 0.23], [9.931, 9.93, 7.486], [8.94, 7.583, 4.145], [5.509, 6.387, 5.195], [10.278, 3.962, 6.524], [2.075, 3.097, 7.621], [5.635, 6.39, 8.668], [10.612, 9.863, 3.871], [4.441, 3.582, 10.55], [3.137, 0.214, 3.782], [3.678, 8.124, 7.008], [4.999, 9.716, 4.983], [5.611, 9.876, 8.477], [5.33, 1.857, 8.699], [8.249, 5.671, 9.939], [8.281, 5.928, 6.603], [0.88, 5.158, 1.244], [7.061, 3.838, 8.092], [6.075, 6.005, 0.324], [10.868, 8.054, 10.965], [1.127, 8.04, 2.311], [3.232, 4.184, 4.075], [7.025, 2.756, 11.014], [2.43, 7.502, 4.627], [1.232, 10.666, 1.731], [9.755, 1.688, 4.816], [6.304, 6.818, 2.771], [7.645, 9.132, 5.994], [8.32, 8.803, 9.279], [5.564, 1.223, 3.468], [9.274, 6.451, 1.587], [2.672, 5.85, 9.898], [0.292, 5.107, 4.025], [6.62, 9.694, 3.068], [9.336, 2.804, 9.286], [3.538, 8.516, 10.673], [1.418, 8.234, 8.128], [8.692, 4.338, 3.517], [3.166, 2.63, 1.618], [10.997, 7.269, 5.967], [10.946, 1.281, 7.4], [2.168, 5.855, 6.895], [7.522, 1.08, 7.233], [5.457, 0.256, 1.139], [6.12, 3.804, 2.449], [4.935, 1.131, 6.192], [3.311, 0.664, 10.614], [1.47, 2.388, 5.256], [1.552, 9.531, 5.859], [2.79, 0.203, 7.879], [10.737, 5.488, 8.992], [4.782, 3.886, 7.009], [9.187, 3.819, 0.842], [3.606, 5.988, 1.98], [1.72, 3.044, 10.282], [0.695, 10.55, 10.013], [8.226, 0.411, 10.442], [8.318, 1.296, 2.254]], "W": [[8.826, 2.203, 10.838], [1.72, 7.632, 6.41], [10.883, 2.333, 6.022], [4.955, 10.553, 3.383], [6.097, 2.172, 7.046]]}}, "structure_relaxed_by_dft": {"cubic_cell_side_angstrom": 10.987, "positions_angstrom": {"In": [[1.763, 6.14, 3.07], [7.387, 10.444, 1.189], [8.943, 4.701, 8.152], [4.211, 10.109, 6.805], [10.479, 3.938, 2.43], [1.819, 9.533, 3.676], [7.515, 5.281, 1.716], [1.476, 1.294, 0.399], [5.085, 2.251, 0.953], [6.108, 4.44, 9.789], [2.772, 4.504, 0.479], [7.384, 2.542, 3.65], [6.691, 7.968, 4.532], [10.238, 0.464, 2.543], [4.866, 7.591, 1.317], [9.657, 8.987, 5.683], [1.385, 4.587, 8.713], [2.979, 4.023, 6.065], [10.264, 6.03, 10.857], [9.522, 5.678, 5.009], [1.618, 8.991, 0.396], [4.942, 5.213, 3.477], [3.662, 7.249, 8.842], [6.983, 7.338, 9.891], [3.31, 2.069, 8.935], [9.94, 8.17, 2.461], [0.984, 10.381, 7.853], [9.834, 9.711, 10.123], [7.639, 10.102, 7.862], [6.188, 5.321, 6.741], [4.754, 10.267, 10.269], [2.503, 2.185, 3.437]], "O": [[3.901, 9.214, 2.353], [6.669, 3.198, 5.481], [9.346, 9.793, 1.317], [10.299, 1.395, 0.443], [0.571, 2.159, 2.542], [6.208, 8.852, 0.205], [9.932, 9.847, 7.571], [8.857, 7.55, 4.181], [5.424, 6.33, 5.174], [10.241, 3.96, 6.511], [2.003, 3.045, 7.565], [5.594, 6.332, 8.596], [10.563, 9.834, 3.919], [4.367, 3.566, 10.39], [3.168, 0.236, 3.757], [3.704, 8.049, 6.952], [4.989, 9.6, 4.898], [5.583, 9.776, 8.421], [5.387, 1.748, 8.67], [8.164, 5.595, 9.923], [8.211, 5.916, 6.585], [0.834, 5.144, 1.247], [7.038, 3.776, 8.031], [5.974, 5.98, 0.309], [10.885, 8.009, 10.813], [1.078, 7.993, 2.331], [3.186, 4.186, 4.06], [6.949, 2.693, 10.929], [2.448, 7.474, 4.596], [1.257, 10.627, 1.759], [9.689, 1.705, 4.78], [6.258, 6.798, 2.767], [7.593, 9.138, 6.012], [8.29, 8.704, 9.242], [5.566, 1.235, 3.48], [9.161, 6.502, 1.538], [2.599, 5.829, 9.836], [0.283, 5.064, 4.037], [6.62, 9.633, 3.037], [9.312, 2.798, 9.246], [3.524, 8.486, 10.604], [1.451, 8.215, 8.09], [8.616, 4.338, 3.5], [3.156, 2.704, 1.615], [10.976, 7.279, 5.933], [10.874, 1.249, 7.369], [2.169, 5.807, 6.877], [7.553, 1.078, 7.134], [5.425, 0.204, 1.2], [6.06, 3.779, 2.38], [4.912, 1.104, 6.149], [3.422, 0.808, 10.637], [1.476, 2.313, 5.222], [1.671, 9.538, 5.858], [2.884, 0.176, 7.967], [10.655, 5.533, 8.926], [4.71, 3.805, 7.091], [9.111, 3.791, 0.836], [3.558, 5.972, 1.956], [1.664, 3.042, 10.224], [0.779, 10.538, 9.999], [8.173, 0.373, 10.312], [8.274, 1.293, 2.197]], "W": [[8.767, 2.179, 10.786], [1.773, 7.586, 6.382], [10.832, 2.32, 5.999], [4.956, 10.52, 3.305], [6.095, 2.136, 7.009]]}}, "run_times": ["melt and quench on the learned potential PET-MAD-S 1.6 (100 atoms): 3,240 s on 16 vCPUs (Intel Xeon).", "r²SCAN response to a field in our DFT code, 4 runs (100 to 104 atoms): 34 to 41 s each on one H100."]}